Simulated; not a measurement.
{"formula": "Au3Bi", "space_group": "Pmmn", "property": "Bader charges", "method": {"name": "r²SCAN, with Bader's analysis of the density", "program": "our DFT code", "known_error": "In our tests on over 100 crystals, our DFT code's and VASP's mean charges of an element differed by 0.01 e in the median, and by about 0.3 e at most, in perchlorates, where our DFT code's match a calculation with all the electrons."}, "notes": ["Sites are numbered by element in the order of the structure's list, and are given only where an element's atoms differ by 0.05 e or more.", "A Bader charge is not an oxidation state: in a salt it's usually smaller, and in an alloy it also counts how the atoms share the space.", "Our own script averages the atoms' charges, and gives any maximum of the density on a bond between two like atoms of a non-metal or metalloid to those atoms.", "Electrons between the atoms, as in an electride, count as an atom's unless the density has a maximum there.", "The values leave out spin–orbit coupling."], "values": {"mean_charges_e": {"Au": -0.24, "Bi": 0.73}, "charges_of_unlike_sites_e": {"Au1": -0.28, "Au2": -0.22}, "mean_basin_volumes_Å3": {"Au": 20.4, "Bi": 23.0}}, "structure": {"origin_choice": 2, "cell": {"a": 4.534, "b": 5.971, "c": 6.212}, "sites": [["Au", "2a", 0.25, 0.25, 0.24], ["Au", "4e", 0.25, 0.0056, 0.6463], ["Bi", "2b", 0.25, 0.75, 0.1146]], "relaxed_in": "r²SCAN", "starting_structure": "a calculated one, made by putting other elements into a structure from the Materials Project or the Crystallography Open Database and relaxing it with the learned potential PET-OMat"}, "ground_state": {"method": "r²SCAN", "program": "our DFT code", "energy_above_hull_meV_per_atom": 48, "magnetic_order": "none"}, "run_times": {"this_property": ["Our DFT code, r²SCAN single point with Bader charges (8 atoms, 588 k-points): 38 s on 4 vCPUs (AMD EPYC)."]}}